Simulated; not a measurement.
{"what": "the Si 2p and O 1s XPS lines at a defect", "defect": "a vacancy of C", "place": "1.3 Å into the 4H-SiC from interface 1, the Si face, (0001), of 4H-SiC under SiO₂", "stack": "SiO₂ on the polar faces of 4H-SiC", "series": ["XPS lines: the C vacancy in a stack of SiO₂ on the polar faces of 4H-SiC, by its depth at interface 1, the Si face, (0001), of 4H-SiC under SiO₂"], "model": "The clean cell has 282 atoms and is 11.1 × 11.1 Å in the plane. It repeats 15 Å of 4H-SiC and 11 Å of amorphous SiO₂, with no vacuum. In the plane the 4H-SiC has r²SCAN's lattice constant (a = 3.078 Å). The film is one small, fully bonded network of about 2.2 g/cm³, which stands in for the glass. Interface 1 has 11 Si–O bonds to the film, with one C adatom on three Si. Interface 2 has eight C–Si and three C–O bonds to the film. The cell is one of 48 networks that were annealed by switching bonds under a model of springs, with eight H atoms on chosen sorts of site. The learned potential PET-MAD relaxed the lowest, and r²SCAN chose among eight for a low energy, a clean gap, a small field in the channel and a usual density. The cell was aged until 47 anneals and pushes with PET-MAD proposed nothing that r²SCAN put 0.01 eV lower. r²SCAN then relaxed its atoms and its period. A real interface has many local structures, and this is only one.", "method": "XPS binding energies by ΔSCF in VASP 6.6.1, with plane waves to 420 eV and PAW potentials, in the screened hybrid HSE06, the meta-GGA r²SCAN and the GGA PBEsol, each self-consistent. A binding energy is the total energy with one core electron taken from one atom, less the ground state's, with the atoms held. The valence electrons relax about the hole. The hole is spherical and has no spin, and the other core electrons are frozen, so there are no multiplets, spin–orbit splittings, satellites or widths. The structures were relaxed beforehand in our DFT code's HSE06. The runs have the one k-point (¼, ¼, ¼). The electron leaves the cell, and the hole's periodic images are removed by this study's own solution of Komsa and Pasquarello's model, with the layers' calculated optical permittivities. That leaves a lone hole at its nearest interface, with the thick layer on each side going on for ever, and with any layer of under 8.5 Å between them as it is. No layer has free carriers. The defect has the lowest form that a search found near its site, from starts that were built by rule or proposed by learned potentials. It's named as it was built, and its bonds show what it became. Only a few of the added and near atoms have a hole. Most near ones were picked for a bond to an added atom or for the largest change of their potential in our DFT code, so they aren't typical. Each charge has the spin that a search for lower electronic states found in our DFT code, and keeps it with the hole. Of the charges that stayed at the defect, those given are up to three that HSE06 has lowest as the Fermi level crosses the gap of 4H-SiC, with the one at its top, and the neutral one of a bare O vacancy. None under −4 was tried, and those over +4 only for some impurities and added protons. The defect's own images are removed by that model too, with static permittivities, and its cell is lined up with the clean stack at the far atoms. The PAW files are C, H, O and Si_GW. VASP's warning from BRMIX comes once, as a charged cell's run starts from neutral atoms' densities, and is harmless there. Where mixing didn't settle, a run went on by direct minimisation, and any error from FEXCP is that first try's.", "known_errors": "Against measurements, this study's HSE06 values (r²SCAN's at metals) were off on average by 0.32 eV (28.4%) in 55 shifts of atoms at interfaces or defects (with the right sign in 50 of the 51 of 0.3 eV or more), 0.33 eV (12.1%) in 16 shifts between layers (with the right sign in 16 of the 16 of 0.3 eV or more) and 0.42 eV (42% of a typical shift of 1 eV) in 38 lines counted from another element's or from a metal's Fermi level. Our marks are 25% with nine right signs in ten for each of the first two groups, and 0.5 eV for the third. By those, the first misses. Without GeO₂'s values, whose miss led us to change Ge's PAW file, the first group was 0.29 eV (26.6%) off, and the first misses. 49 more measured values have no calculated one. A measured peak's assignment to a bonding is itself often inferred, and some were measured on another shell, as Ga's and Ge's 3d. Of the shifts in the first two groups, Si's 36 were 0.20 eV (10.8%) off; O's 12 were 0.50 eV (32.1%) off. As a test of the frozen core, HSE06's shifts between gas molecules were set against all-electron ΔSCF in PySCF: Si 2p was, on average over 5 shifts, 0.26 eV (12%) too large; O 1s was, on average over 15 shifts, 0.02 eV (1%) off. In r²SCAN, a cell of twice the area moved six shifts in three clean stacks by up to 0.04 eV (4% of a shift of 1 eV), and a 4 × 4 mesh of k-points by up to 0.01. A shift between two layers includes this model's interface dipole. Its error can only be judged from the band offsets, which have the functional's own error too. In our DFT code's HSE06 its barrier for holes from 4H-SiC into amorphous SiO₂, at its (0001) face, is 0.64 eV (23%) under the median of 4 laboratories' measurements, which span 1.1 eV. Over this study's defects the size checks average 0.02, 0.03 and 0.07 eV at charges 0, ±1 and ±2 (about 9, 3 and 6% of the initial-state changes), though far-reaching forms have none. At ±3 and ±4, where few have one, the correction for the defect's images averages 0.4 eV (25%). No higher charge has one, so those are the least sure. ", "notes": ["With the defect in charge +2, a neighbouring O has moved into the vacant site; O238 lies 2.6 Å from its own site in the clean stack; O238 has moved onto the site of C162.", "With the defect in charge 0, O238 lies 2.1 Å from its own site in the clean stack.", "No value is given where the hole pulls an empty level under the filled ones, and draws electrons into it, which sudden photoemission need not do. That is so in r²SCAN for Si147 in charge +2.", "No value is given where the far atoms' levels don't move as a lone hole would move them, so that its images can't be removed. That is so in PBEsol for Si147 in charge +2."], "conventions": "A shift is positive where the binding energy is higher, and counts from a layer's mean line in the clean stack: Si 2p from that of the 4H-SiC and O 1s from that of the amorphous SiO₂. A mean line is that of the layer's regular inner atoms, with their mean initial state and the mean screening of up to three of them. A shift's initial-state part is that of the core's Kohn–Sham level in the ground state, and its final-state part is the rest, which comes from how the hole is screened. Each binding energy is calculated as a difference from the same line in a gas, and put on an absolute scale by the measured Si 2p at 107.3 eV in SiH₄ (as given in Ozaki, arXiv:1607.05544, 2016) and O 1s at 539.9 eV in H₂O (as given in Huang, J. Chem. Theory Comput., 20, 7990, 2024). A shift uses no measured value. The valence edge of 4H-SiC is its bulk's, at the layer's middle in the clean stack, in each functional's own bands, and a crystal's includes spin–orbit coupling. Its distance from this cell's last filled level is our DFT code's, with r²SCAN's for PBEsol. A measurement from the Fermi level is higher by that level's height over the edge. An IAO charge is an atom's charge in our DFT code's intrinsic atomic orbitals, in HSE06, without the hole. Atoms keep their numbers in the clean stack. A depth counts from the plane that divides two layers, which an interface's own atoms can lie on either side of. Interface 1 is the Si face, (0001), of 4H-SiC under SiO₂. Interface 2 is the C face, (000-1), of 4H-SiC under SiO₂. Added atoms follow the last. A change is an atom's binding energy with the defect, less its own in the clean stack. Places in Å count from the defect's centre, with z across the layers. In the model of the images the defect is three Gaussian charges of either sign, at that centre and 4 Å above and below it, which add up to its own and are fitted to the far atoms' levels. A size check is what a cell of twice the area, relaxed again, would add to a line's initial-state part, going by the potential at that atom in our DFT code's HSE06. The values don't include it.", "mean_lines_of_the_clean_stack": [{"line": "Si 2p", "layer": "4H-SiC", "inner_atoms": 60, "of_which_a_hole_counts_in_the_mean": 1, "shift_eV": "the zero", "Si 2p binding energy from the valence edge of 4H-SiC, eV": {"HSE06": 99.22, "r²SCAN": 99.57, "PBEsol": 99.78}, "standard_deviation_of_their_initial_state_shifts_in_PBEsol_eV": 0.14, "slope_of_the_layer's_initial_state_shifts_along_z_in_PBEsol_eV_per_nm": -0.16, "part of the line that is screening by the other layers, in the continuum model, eV": 0.04}, {"line": "Si 2p", "layer": "amorphous SiO₂", "inner_atoms": 13, "of_which_a_hole_counts_in_the_mean": 3, "shift_eV": {"HSE06": 2.51, "r²SCAN": 2.57, "PBEsol": 2.38}, "Si 2p binding energy from the valence edge of 4H-SiC, eV": {"HSE06": 101.73, "r²SCAN": 102.15, "PBEsol": 102.16}, "standard_deviation_of_their_initial_state_shifts_in_PBEsol_eV": 0.21, "slope_of_the_layer's_initial_state_shifts_along_z_in_PBEsol_eV_per_nm": 0.25, "part of the line that is screening by the other layers, in the continuum model, eV": -0.19}, {"line": "O 1s", "layer": "amorphous SiO₂", "inner_atoms": 29, "of_which_a_hole_counts_in_the_mean": 3, "shift_eV": "the zero", "O 1s binding energy from the valence edge of 4H-SiC, eV": {"HSE06": 530.75, "r²SCAN": 531.24, "PBEsol": 531.48}, "standard_deviation_of_their_initial_state_shifts_in_PBEsol_eV": 0.14, "slope_of_the_layer's_initial_state_shifts_along_z_in_PBEsol_eV_per_nm": 0.25, "part of the line that is screening by the other layers, in the continuum model, eV": -0.17}], "the_same_atoms_in_the_clean_stack": [{"atom": "Si169", "place": "0.7 Å into the 4H-SiC from interface 1", "bonds_angstrom": {"O253": 1.62, "C164": 1.89, "C162": 1.891, "C157": 1.897}, "iao_charge": 1.29, "Si 2p shift, eV": {"HSE06": 0.64, "r²SCAN": 0.65, "PBEsol": 0.58}, "parts_of_PBEsol's_shift_eV": {"initial_state": 0.25, "final_state": 0.33}}, {"atom": "O238", "place": "0.9 Å into the amorphous SiO₂ from interface 1", "bonds_angstrom": {"Si219": 1.629, "Si167": 1.647}, "bond_angles_degrees": [121], "iao_charge": -0.9, "O 1s shift, eV": {"HSE06": -0.75, "r²SCAN": -0.73, "PBEsol": -0.77}, "parts_of_PBEsol's_shift_eV": {"initial_state": -0.08, "final_state": -0.69}}, {"atom": "Si147", "place": "3.2 Å into the 4H-SiC from interface 1", "bonds_angstrom": {"C131": 1.885, "C132": 1.887, "C125": 1.896, "C162": 1.922}, "iao_charge": 1.05, "Si 2p shift, eV": {"HSE06": 0.08, "r²SCAN": 0.08, "PBEsol": 0.08}, "parts_of_PBEsol's_shift_eV": {"initial_state": 0.05, "final_state": 0.03}}], "with_the_defect": [{"charge": "+2", "net_spin_moment_mu_B": 0, "Fermi levels at which our DFT code's HSE06 has it lowest of the charges that stayed at the defect, in eV over the valence edge of 4H-SiC where that layer comes nearest, in a gap of 3.13 eV": [0.0, 1.48], "place": "1.3 Å into the 4H-SiC from interface 1", "new_bonds_angstrom": {"Si167–Si219": 2.45, "Si169–O238": 1.92, "Si174–O238": 1.89}, "broken_bonds_angstrom": {"Si219–O238": 3.69}, "atoms_with_a_hole": [{"atom": "Si169", "which": "1.9 Å from the defect's centre", "place": "0.6 Å into the 4H-SiC from interface 1", "bonds_angstrom": {"O253": 1.589, "C164": 1.861, "C157": 1.872, "O238": 1.922}, "iao_charge": 1.41, "Si 2p shift, eV": {"HSE06": 2.78, "r²SCAN": 2.73, "PBEsol": 2.53}, "parts_of_PBEsol's_shift_eV": {"initial_state": 2.18, "final_state": 0.35}, "change_eV": {"HSE06": 2.14, "r²SCAN": 2.08, "PBEsol": 1.94}, "parts_of_PBEsol's_change_eV": {"initial_state": 1.92, "final_state": 0.02}, "size_check_eV": 0.02}, {"atom": "O238", "which": "0.3 Å from the defect's centre", "place": "0.9 Å into the 4H-SiC from interface 1", "bonds_angstrom": {"Si174": 1.891, "Si167": 1.908, "Si169": 1.922}, "bond_angles_degrees": [115, 115, 119], "iao_charge": -0.78, "O 1s shift, eV": {"HSE06": 1.72, "r²SCAN": 1.66, "PBEsol": 1.51}, "parts_of_PBEsol's_shift_eV": {"initial_state": 3.35, "final_state": -1.84}, "change_eV": {"HSE06": 2.46, "r²SCAN": 2.4, "PBEsol": 2.28}, "parts_of_PBEsol's_change_eV": {"initial_state": 3.44, "final_state": -1.16}, "size_check_eV": 0.01}, {"atom": "Si147", "which": "2.4 Å from the defect's centre", "place": "3.6 Å into the 4H-SiC from interface 1", "bonds_angstrom": {"C131": 1.802, "C132": 1.807, "C125": 1.809}, "bond_angles_degrees": [119, 119, 119], "iao_charge": 1.17, "Si 2p shift, eV": {"HSE06": 1.87}, "change_eV": {"HSE06": 1.79}, "size_check_eV": 0.02}], "near_atoms_angstrom": {"O238": [-0.05, -0.04, 0.34], "Si169": [1.76, 0.54, 0.64], "Si167": [-1.39, 1.23, 0.77], "Si174": [-0.5, -1.84, 0.71], "Si147": [-0.01, 0.02, -2.38], "O253": [1.58, 0.55, 2.22], "C164": [2.94, -0.71, -0.07], "C161": [0.88, -2.9, 0.02], "C156": [-2.14, -2.17, -0.11], "C151": [-2.96, 0.75, -0.15], "C154": [-0.88, 2.96, 0.13], "C157": [2.13, 2.26, -0.01], "C125": [0.43, 1.77, -2.54], "C132": [1.29, -1.22, -2.59], "O241": [-0.7, -2.04, 2.3], "C131": [-1.72, -0.47, -2.62], "Si172": [-3.43, -0.95, 0.48]}, "PBEsol's initial-state changes of the near atoms' lines, with no hole, eV": {"O238 1s": 3.44, "Si169 2p": 1.92, "Si167 2p": 1.69, "Si174 2p": 1.76, "Si147 2p": 1.7, "O253 1s": 1.24, "C164 1s": 1.18, "C161 1s": 1.13, "C156 1s": 1.13, "C151 1s": 1.04, "C154 1s": 1.31, "C157 1s": 1.15, "C125 1s": 1.15, "C132 1s": 1.17, "O241 1s": 1.19, "C131 1s": 1.14, "Si172 2p": 0.84}}, {"charge": "0", "net_spin_moment_mu_B": 0, "Fermi levels at which our DFT code's HSE06 has it lowest of the charges that stayed at the defect, in eV over the valence edge of 4H-SiC where that layer comes nearest, in a gap of 3.13 eV": [1.56, 2.79], "place": "1.3 Å into the 4H-SiC from interface 1", "new_bonds_angstrom": {"Si167–Si219": 2.37, "Si174–O238": 1.65}, "broken_bonds_angstrom": {"Si219–O238": 3.12}, "atoms_with_a_hole": [{"atom": "Si169", "which": "1.8 Å from the defect's centre", "place": "0.9 Å into the 4H-SiC from interface 1", "bonds_angstrom": {"O253": 1.663, "C164": 1.879, "C157": 1.88}, "bond_angles_degrees": [103, 107, 114], "iao_charge": 1.05, "Si 2p shift, eV": {"HSE06": 0.41, "r²SCAN": 0.37, "PBEsol": 0.36}, "parts_of_PBEsol's_shift_eV": {"initial_state": 0.52, "final_state": -0.16}, "change_eV": {"HSE06": -0.23, "r²SCAN": -0.28, "PBEsol": -0.22}, "parts_of_PBEsol's_change_eV": {"initial_state": 0.27, "final_state": -0.49}, "size_check_eV": -0.03}, {"atom": "O238", "which": "1.1 Å from the defect's centre", "place": "0.4 Å into the 4H-SiC from interface 1", "bonds_angstrom": {"Si174": 1.654, "Si167": 1.685}, "bond_angles_degrees": [144], "iao_charge": -0.88, "O 1s shift, eV": {"HSE06": -0.84, "r²SCAN": -0.85, "PBEsol": -0.84}, "parts_of_PBEsol's_shift_eV": {"initial_state": 0.46, "final_state": -1.3}, "change_eV": {"HSE06": -0.09, "r²SCAN": -0.11, "PBEsol": -0.06}, "parts_of_PBEsol's_change_eV": {"initial_state": 0.54, "final_state": -0.6}, "size_check_eV": -0.03}, {"atom": "Si147", "which": "1.9 Å from the defect's centre", "place": "3.1 Å into the 4H-SiC from interface 1", "bonds_angstrom": {"C125": 1.871, "C132": 1.88, "C131": 1.982}, "bond_angles_degrees": [104, 105, 114], "iao_charge": 0.7, "Si 2p shift, eV": {"HSE06": -0.51, "r²SCAN": -0.55, "PBEsol": -0.47}, "parts_of_PBEsol's_shift_eV": {"initial_state": -0.13, "final_state": -0.34}, "change_eV": {"HSE06": -0.59, "r²SCAN": -0.63, "PBEsol": -0.54}, "parts_of_PBEsol's_change_eV": {"initial_state": -0.18, "final_state": -0.36}, "size_check_eV": 0.02}], "near_atoms_angstrom": {"O238": [-0.57, -0.21, 0.88], "Si169": [1.69, 0.57, 0.32], "Si147": [0.21, 0.12, -1.87], "Si167": [-1.5, 1.19, 0.89], "Si174": [-0.64, -1.87, 0.83], "O253": [1.55, 0.59, 1.98], "C161": [0.83, -2.85, 0.06], "C131": [-1.59, -0.42, -2.49], "C154": [-0.87, 2.92, 0.16], "C164": [3.0, -0.71, -0.11], "C151": [-3.03, 0.77, -0.1], "C156": [-2.21, -2.24, -0.06], "C132": [1.34, -1.19, -2.6], "C157": [2.18, 2.34, -0.07], "C125": [0.47, 1.83, -2.59], "O241": [-0.82, -2.33, 2.38], "Si146": [0.87, -2.88, -1.91]}, "PBEsol's initial-state changes of the near atoms' lines, with no hole, eV": {"O238 1s": 0.54, "Si169 2p": 0.27, "Si147 2p": -0.18, "Si167 2p": 0.38, "Si174 2p": 0.28, "O253 1s": 0.05, "C161 1s": 0.38, "C131 1s": 0.36, "C154 1s": 0.59, "C164 1s": -0.02, "C151 1s": -0.02, "C156 1s": -0.04, "C132 1s": -0.11, "C157 1s": -0.12, "C125 1s": -0.21, "O241 1s": -0.06, "Si146 2p": 0.07}}, {"charge": "−2", "net_spin_moment_mu_B": 0, "Fermi levels at which our DFT code's HSE06 has it lowest of the charges that stayed at the defect, in eV over the valence edge of 4H-SiC where that layer comes nearest, in a gap of 3.13 eV": [2.8, 3.13], "place": "1.3 Å into the 4H-SiC from interface 1", "new_bonds_angstrom": {"Si147–Si167": 2.51, "Si167–Si169": 2.4, "Si167–Si174": 2.45}, "broken_bonds_angstrom": {"C154–Si167": 2.32}, "atoms_with_a_hole": [{"atom": "Si169", "which": "1.9 Å from the defect's centre", "place": "0.6 Å into the 4H-SiC from interface 1", "bonds_angstrom": {"O253": 1.639, "C157": 1.902, "C164": 1.984, "Si167": 2.399}, "iao_charge": 0.88, "Si 2p shift, eV": {"HSE06": -1.36, "r²SCAN": -1.36, "PBEsol": -1.27}, "parts_of_PBEsol's_shift_eV": {"initial_state": -1.28, "final_state": 0.01}, "change_eV": {"HSE06": -2.0, "r²SCAN": -2.01, "PBEsol": -1.85}, "parts_of_PBEsol's_change_eV": {"initial_state": -1.53, "final_state": -0.32}, "size_check_eV": 0.02}, {"atom": "O238", "which": "2.6 Å from the defect's centre", "place": "0.8 Å into the amorphous SiO₂ from interface 1", "bonds_angstrom": {"Si219": 1.606, "Si167": 1.747}, "bond_angles_degrees": [127], "iao_charge": -0.94, "O 1s shift, eV": {"HSE06": -2.89, "r²SCAN": -2.85, "PBEsol": -2.76}, "parts_of_PBEsol's_shift_eV": {"initial_state": -1.74, "final_state": -1.02}, "change_eV": {"HSE06": -2.14, "r²SCAN": -2.12, "PBEsol": -1.99}, "parts_of_PBEsol's_change_eV": {"initial_state": -1.66, "final_state": -0.33}, "size_check_eV": 0.02}, {"atom": "Si147", "which": "1.9 Å from the defect's centre", "place": "3.2 Å into the 4H-SiC from interface 1", "bonds_angstrom": {"C131": 1.904, "C125": 1.914, "C132": 1.951, "Si167": 2.513}, "iao_charge": 0.6, "Si 2p shift, eV": {"HSE06": -1.89, "r²SCAN": -1.9, "PBEsol": -1.73}, "parts_of_PBEsol's_shift_eV": {"initial_state": -1.45, "final_state": -0.28}, "change_eV": {"HSE06": -1.98, "r²SCAN": -1.97, "PBEsol": -1.81}, "parts_of_PBEsol's_change_eV": {"initial_state": -1.5, "final_state": -0.31}, "size_check_eV": 0.01}], "near_atoms_angstrom": {"Si167": [-0.77, 0.7, 0.45], "Si169": [1.62, 0.69, 0.64], "Si147": [-0.1, 0.11, -1.9], "Si174": [-0.62, -1.73, 0.74], "O238": [-1.3, 0.95, 2.09], "C164": [2.92, -0.64, -0.07], "C151": [-2.9, 0.69, -0.17], "C161": [0.84, -2.88, 0.03], "O253": [1.91, 0.59, 2.25], "C132": [1.24, -1.15, -2.56], "C154": [-0.8, 2.98, 0.01], "C156": [-2.22, -2.27, -0.12], "C125": [0.44, 1.8, -2.6], "C131": [-1.74, -0.47, -2.66], "C157": [2.23, 2.36, -0.04], "O241": [-0.83, -2.28, 2.31], "Si146": [0.84, -2.88, -1.91]}, "PBEsol's initial-state changes of the near atoms' lines, with no hole, eV": {"Si167 2p": -1.23, "Si169 2p": -1.53, "Si147 2p": -1.5, "Si174 2p": -1.72, "O238 1s": -1.66, "C164 1s": -0.71, "C151 1s": -1.24, "C161 1s": -0.72, "O253 1s": -1.19, "C132 1s": -0.73, "C154 1s": -1.35, "C156 1s": -1.16, "C125 1s": -1.06, "C131 1s": -1.04, "C157 1s": -1.18, "O241 1s": -1.25, "Si146 2p": -0.75}}], "agreement_of_the_functionals_on_the_changes": {"margin": 0.1, "all methods": {"on_each_atom's_sign": {"agree": 7, "disagree": 0, "too_close_to_tell": 1}, "on_each_pair's_order": {"agree": 27, "disagree": 0, "too_close_to_tell": 1}}, "r²SCAN against HSE06": {"on_each_atom's_sign": {"agree": 7, "disagree": 0, "too_close_to_tell": 1}, "on_each_pair's_order": {"agree": 27, "disagree": 0, "too_close_to_tell": 1}, "mean_difference": -0.0262, "mean_absolute_difference_as_percent_of_the_mean_size": 2.3, "mean_absolute_difference_in_changes_between_atoms_as_percent_of_their_mean_size": 1.8}, "PBEsol against HSE06": {"on_each_atom's_sign": {"agree": 7, "disagree": 0, "too_close_to_tell": 1}, "on_each_pair's_order": {"agree": 27, "disagree": 0, "too_close_to_tell": 1}, "mean_difference": 0.0225, "mean_absolute_difference_as_percent_of_the_mean_size": 8.1, "mean_absolute_difference_in_changes_between_atoms_as_percent_of_their_mean_size": 7.9}}, "median minutes for one hole on 32 CPUs, with each functional starting from the last one's orbitals": {"PBEsol": 2.9, "r²SCAN": 3.8, "HSE06": 18.4}, "run_times": ["single points of the ground state in VASP, in PBEsol, then r²SCAN, then HSE06, 4 runs (281 to 282 atoms): 1,246 to 2,480 s each on 32 vCPUs (AMD EPYC, Intel Xeon).", "single points with a core hole in VASP, in PBEsol, then r²SCAN, then HSE06, 19 runs (281 to 282 atoms): 1,080 to 2,373 s each on 32 vCPUs (AMD EPYC, Intel Xeon).", "single points with a core hole in VASP, in PBEsol, then r²SCAN (281 atoms): 853 s on 32 vCPUs (Intel Xeon).", "single points with a core hole and no empty bands in VASP, from PBEsol's ground state, in PBEsol, then r²SCAN (281 atoms): 1,100 s on 32 vCPUs (AMD EPYC)."]}